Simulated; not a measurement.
{"formula": "Ba4Nb0.25Ta1.75O9", "space_group": "P6_3/m", "property": "random alloy", "of": {"alloy": "Ba4(Nb1-xTax)2O9", "x": 0.875}, "method": {"name": "r²SCAN on a special quasirandom cell of 120 atoms, at 0 K and without the entropy of mixing; the gap is HSE06's without spin–orbit coupling, self-consistent on one k-point, plus what a dense mesh adds in the end members, and with degenerate band edges averaged", "program": "The DFT code, and icet 4.0 for the arrangement"}, "notes": ["The gap with spin–orbit coupling is HSE06's, less the 0.02 eV that the coupling takes from the end members' gaps in r²SCAN, in proportion.", "In our tests two codes' mixing energies differed by up to 1.3 meV per atom, which here would be 0.09 eV in the interaction parameter.", "The cell holds only 2 Nb atoms, so it is a rough stand-in for a random alloy, above all for the bowing.", "The distances are means over each shared site's 6 nearest atoms.", "The formation energy is relative to bcc Ba, bcc Ta, bcc Nb and O₂ molecules."], "structure": {"cell": {"a": 6.096, "c": 16.52}, "sites": [["Ba", "2a", 0, 0, 0.25], ["Ba", "2b", 0, 0, 0], ["Ba", "4f", "1/3", "2/3", 0.1338], [{"Nb": 0.125, "Ta": 0.875}, "4f", "1/3", "2/3", 0.6595], ["O", "6h", 0.4736, 0.0457, 0.25], ["O", "12i", 0.109, 0.3562, 0.6084]], "relaxed_in": "r²SCAN", "starting_structure": "one between the relaxed Ba4Nb2O9 and Ba4Ta2O9, both begun in the structure of Ba4Nb2O9, which is a calculated one from the Materials Project"}, "values": {"band_gap_eV": 5.51, "band_gap_with_spin_orbit_eV": 5.49, "gap_type": "direct", "valence_top_at": "M", "conduction_bottom_at": "M", "gaps_to_the_conduction_edge_at_other_points_eV": {"Γ": 5.67}, "bowing_at_this_x_eV": 0.55, "end_members_gaps_in_this_structure_eV": {"Ba4Nb2O9": 5.16, "Ba4Ta2O9": 5.59}, "mixing_energy_meV_per_atom": -0.1, "interaction_parameter_eV_per_shared_site": -0.006, "formation_energy_eV_per_atom": -3.222, "density_g_per_cm3": 6.45, "volume_Å3_per_atom": 17.72, "volume_above_vegards_law_percent": 0.0, "mean_nearest_neighbour_distances_Å": {"Nb–O": 2.03, "Ta–O": 2.02}}, "ground_state": {"method": "r²SCAN", "program": "dft", "energy_above_hull_meV_per_atom": 0}, "notes_on_the_results": {"notes": ["The structure is the supercell's average, in Ba4Nb2O9's symmetry, and the atoms lie up to 0.03 Å from its sites. A learned potential took the relaxation's first steps, and DFT finished it."], "on_the_method": {"known_error": "In our tests on 35 oxides of early transition metals to which it gave over 4 eV, HSE06's gap was always wider than the measured one, mostly an edge of absorption, by 1.0 eV on average."}}, "run_times": {"this_property": ["The learned potential PET-MAD, first guess at the structure, which DFT may not use, 2 runs (30 atoms): 9 to 11 s each on 4 vCPUs (AMD EPYC).", "r²SCAN single point, 2 runs (30 atoms): 11 s (32 k-points, spin-polarised) and 11 s (108 k-points) on 16 vCPUs (AMD EPYC).", "r²SCAN relaxation (30 atoms, 32 k-points, 5 steps): 12 s on 16 vCPUs (AMD EPYC).", "r²SCAN single point with band energies, 2 runs (30 atoms, 32 k-points): 17 s (bands at 26 k-points) and 20 s (bands at 50 k-points) on 16 vCPUs (AMD EPYC).", "r²SCAN single point, 2 runs (30 atoms): 10 s (108 k-points) and 11 s (32 k-points, spin-polarised) on 16 vCPUs (AMD EPYC).", "r²SCAN single point, 2 runs (30 atoms, 32 k-points): 25 to 28 s each on 4 vCPUs (AMD EPYC).", "r²SCAN relaxation, 2 runs: 13 s (30 atoms, 32 k-points, 5 steps) and 1.7 min (120 atoms, 2×2×2 k-mesh, 4 steps) on 16 vCPUs (AMD EPYC).", "r²SCAN single point with band energies, 3 runs: from 9 s (30 atoms, 32 k-points, bands at 23 k-points) to 29 s (120 atoms, 1 k-point, bands at 3 k-points) on 16 vCPUs (AMD EPYC), summing to 56 s.", "r²SCAN single point with band energies, 2 runs (30 atoms, 4 k-points, bands at 2 k-points): 12 s each on 4 vCPUs (AMD EPYC).", "The learned potential PET-MAD, relaxations of the shaken end members, with the choice of their supercell (120 atoms): 78 s on 4 vCPUs (AMD EPYC).", "HSE06 single point with band energies, 4 runs (30 atoms, bands at 2 k-points): from 24 s (18 k-points) to 58 s (4 k-points) on 16 vCPUs (AMD EPYC), summing to 2.5 min.", "icet and the learned potential PET-MAD, search for a special quasirandom structure, and its relaxation to start DFT from (120 atoms): 46 s on 4 vCPUs (AMD EPYC).", "r²SCAN+SOC single point with band energies, 2 runs (30 atoms, 4 k-points, bands at 2 k-points): 10 to 12 s each on 16 vCPUs (AMD EPYC).", "HSE06 single point with unfolded bands (120 atoms, 1 k-point, bands at 2 k-points): 27 min on 16 vCPUs (AMD EPYC).", "Together these used 9.5 vCPU-hours.", "Its runs, timed or not, include those on its pure end members."]}}